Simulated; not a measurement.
{"formula": "HfCo6Zn5", "space_group": "Cmmm", "property": "relaxed structure and formation energy", "method": {"name": "r²SCAN", "program": "dft", "known_error": "On magnetic metals in our tests, it missed measured formation enthalpies by 0.08 eV per atom and volumes by 2% on average. Its competing phases and elements may have used any of our builds. Put on one zero, their energies agreed within 0.13 meV per atom in nine of ten, but about one magnetic run in fifty ended in another state."}, "notes": ["A learned potential took the relaxation's first steps, and DFT finished it. No distortion of lower symmetry was looked for, except any that an order of spins or orbitals brings, so the crystal may be unstable against one.", "The values with spin–orbit coupling rest on a further run, with no atom moved and the spins started along c. All the others leave it out.", "The hull is built from a list of measured and predicted phases of these elements, in the same method. Most of those were relaxed by a learned potential and then loosely by DFT, which in a few left the potential's cell as it was.", "In our tests the cohesive energies of 22 transition metals missed by 0.4 eV per atom on average, and a compound carries its elements' errors in proportion.", "The states at the Fermi level are averaged over about 0.1 eV.", "A label such as Co1 counts that element's sites, in the structure's order.", "The formation energy is relative to hcp Hf, ferromagnetic fcc Co (lower in r²SCAN than its usual form) and hcp Zn.", "Our list of phases has no other structure of this formula, so none was compared.", "r²SCAN puts the magnetic metals Cr, Fe and Co too low in energy beside many of their compounds, so one that has been made can seem unstable, most of all where that element is among its competing phases. In our tests, the formation energies of CoSb, Co₂P, Zr₂Co, HfCo₂, FeGe, FeSi and Cr₃Si lay about 0.1 to 0.2 eV per atom above measured ones, but those of Pt's alloys with Cr or Fe (CrPt₃, FePt, FePt₃ and Fe₃Pt) lay about as far below.", "r²SCAN can give a metal moments that are too large, or that the real one lacks, and can choose the wrong order."], "structure": {"cell": {"a": 4.155, "b": 12.468, "c": 5.814}, "sites": [["Hf", "2a", 0, 0, 0], ["Co", "4l", 0, 0.5, 0.2597], ["Co", "8n", 0, 0.1732, 0.2576], ["Zn", "2d", 0, 0, 0.5], ["Zn", "4i", 0, 0.336, 0], ["Zn", "4j", 0, 0.3393, 0.5]], "relaxed_in": "r²SCAN", "before_relaxation": {"source": "a guess, made by putting other elements into a known structure and scaling its cell", "space_group": "Cmmm", "cell": {"a": 4.124, "b": 12.321, "c": 5.844}, "sites": [["Hf", "2a", 0, 0, 0], ["Co", "4l", 0, 0.5, 0.2583], ["Co", "8n", 0, 0.1689, 0.2533], ["Zn", "2d", 0, 0, 0.5], ["Zn", "4i", 0, 0.3333, 0], ["Zn", "4j", 0, 0.3338, 0.5]]}}, "values": {"formation_energy_eV_per_atom": -0.003, "energy_above_hull_meV_per_atom": 124, "cohesive_energy_eV_per_atom": 3.51, "band_gap_eV": 0.0, "states_at_fermi_level_per_eV_per_atom": 0.57, "unenhanced_sommerfeld_coefficient_mJ_per_K2_per_mol_of_atoms": 1.33, "density_g_per_cm3": 9.47, "volume_Å3_per_atom": 12.55, "magnetic_order": "antiferromagnetic", "kind_of_order_is_decided_in_this_method": true, "net_moment_μB_per_formula_unit": 0.0, "formation_energy_with_spin_orbit_eV_per_atom": -0.005, "band_gap_with_spin_orbit_eV": 0.0, "states_at_fermi_level_with_spin_orbit_per_eV_per_atom": 0.57, "dimensions_of_bonding": 3, "is_polar": false, "nearest_neighbours_Å": {"Co–Zn": 2.44, "Hf–Co": 2.57}, "neighbours": {"Hf": "8 Co (4 at 2.57 and 4 at 2.63 Å) and 6 Zn at 2.91 Å", "Co1": "6 Zn (2 at 2.44, 2 at 2.50 and 2 at 2.54 Å), 2 Hf at 2.57 Å and 1 Co at 2.79 Å", "Co2": "7 Zn at 2.51 to 2.58 Å, 1 Hf at 2.63 Å and 6 Co (3 at 2.82 and 3 at 3.00 Å)", "Zn1": "8 Co (4 at 2.50 and 4 at 2.58 Å), 4 Zn at 2.89 Å and 2 Hf at 2.91 Å", "Zn2": "8 Co (2 at 2.52, 2 at 2.54 and 4 at 2.56 Å), 4 Zn (2 at 2.91 and 2 at 2.99 Å) and 2 Hf at 2.91 Å", "Zn3": "8 Co (2 at 2.44, 2 at 2.51 and 4 at 2.52 Å) and 4 Zn (2 at 2.89 and 2 at 2.91 Å)"}, "lowest_mixture_of_other_formulas": [{"formula": "Co2Zn3", "space_group": "P4_132", "share_of_atoms": 0.648, "formation_energy_eV_per_atom": -0.069, "structure_is_from": "our own calculations"}, {"formula": "Hf6Co23", "space_group": "Fm-3m", "share_of_atoms": 0.269, "formation_energy_eV_per_atom": -0.211, "structure_is_from": "the Materials Project"}, {"formula": "HfCoZn", "space_group": "Cmcm", "share_of_atoms": 0.083, "formation_energy_eV_per_atom": -0.308, "structure_is_from": "Alexandria"}], "energy_above_that_mixture_meV_per_atom": 124}, "run_times": {"relaxation_and_ground_state": ["The learned potential PET-OMat, first guess at the structure, which DFT may not use (12 atoms): 12 s on 4 vCPUs (AMD EPYC).", "r²SCAN single point, 9 runs (12 atoms): from 11 s (192 k-points, light settings) to 49 s (192 k-points, spin-polarised, light settings) on 4 vCPUs, summing to 4.8 min.", "r²SCAN single point, 31 runs (spin-polarised): from 12 s (24 atoms, 96 k-points, light settings) to 86 s (24 atoms, 288 k-points) on 16 vCPUs (AMD EPYC), summing to 16 min.", "r²SCAN relaxation, 11 runs (spin-polarised): from 30 s (24 atoms, 180 k-points, 4 steps) to 74 s (24 atoms, 140 k-points, 6 steps) on 16 vCPUs (AMD EPYC), summing to 8.8 min.", "r²SCAN single point, 2 runs (spin-polarised, light settings): 47 s (24 atoms, 96 k-points) and 3.1 min (12 atoms, 192 k-points) on 16 vCPUs (AMD EPYC).", "r²SCAN single point with band energies (24 atoms, 288 k-points, bands at 150 k-points, spin-polarised): 1.8 min on 16 vCPUs (AMD EPYC).", "r²SCAN single point with density of states (24 atoms, 64 k-points, 512-point k-mesh for the density of states, spin-polarised): 55 s on 16 vCPUs (AMD EPYC).", "r²SCAN+SOC single point with density of states (24 atoms, 64 k-points, 512-point k-mesh for the density of states): 2.8 min on 16 vCPUs (AMD EPYC).", "Together these used 9.4 vCPU-hours."]}}